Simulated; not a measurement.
{"formula": "Ca5Ge2N6", "space_group": "C2/c", "property": "Seebeck coefficient against doping and temperature", "of": {"carriers": "electrons"}, "method": {"name": "Boltzmann equation at a constant relaxation time, on HSE06's bands with spin–orbit coupling, as our own script fitted them to its levels and r²SCAN's", "program": "The DFT code and BoltzTraP2 26.3.1", "known_error": "In our only tests with gaps over 1 eV in r²SCAN, on three oxides and TiCoSb, whose gaps reach 2.2 eV, it fell short of all 14 measured coefficients, typically by a third. Our checks add no k-points between the lines that a note describes, so a value can occasionally be off by several times what they show, above all where many bands cross near an edge, as in a supercell."}, "notes": ["Each mass is that of one parabolic band with as many electrons and the same conductivity or Seebeck coefficient.", "The values without an axis are for grains of all orientations side by side. In so low a symmetry the axes are the conductivity's principal ones, which are found anew at each doping and temperature.", "While one sign of carrier conducts, the coefficient depends on how the relaxation time changes with energy, and not on its length. The second set of values has scattering in proportion to the density of states, which in doped crystals missed measurements by more, nearly always falling short, and sometimes had the wrong sign.", "The highest power factor is sought among the dopings of 10¹⁷ to 10²¹ per cm³ that give the coefficient the carriers' own sign, and leave the Fermi level within 0.5 eV of the gap.", "Doping only moves the Fermi level in the static crystal's bands, which is crude at 10²¹ per cm³. Phonon drag and polarons are left out, and whether the crystal can be so doped or so heated isn't calculated.", "The remaining notes are on the crystal's structure and ground state.", "The gap in r²SCAN is typically 20 to 30% too narrow, by our tests."], "caution": "Some of these results are doubtful; see the notes after them.", "values": {"net_doping_per_cm3": [1e+18, 1e+19, 1e+20, 1e+21], "seebeck_coefficient_microvolt_per_K": {"300 K": [-344, -161, -45, null], "600 K": [-435, -242, -87, null], "900 K": [-490, -294, -124, null]}, "seebeck_coefficient_with_scattering_by_density_of_states_microvolt_per_K": {"300 K": [-299, -122, -24, null], "600 K": [-385, -194, -50, null], "900 K": [-436, -241, -76, null]}, "seebeck_coefficient_by_axis_microvolt_per_K": {"best conducting": {"300 K": [-345, -161, -45, null], "600 K": [-435, -243, -88, null], "900 K": [-491, -295, -125, null]}, "second": {"300 K": [-344, -160, -45, null], "600 K": [-434, -241, -86, null], "900 K": [-488, -293, -121, null]}, "third": {"300 K": [-344, -160, -45, null], "600 K": [-434, -242, -87, null], "900 K": [-490, -295, -125, null]}}, "conductivity_over_relaxation_time_1e18_per_ohm_m_s": {"300 K": [0.088, 0.87, 7.8, null], "600 K": [0.084, 0.83, 7.6, null], "900 K": [0.08, 0.79, 7.3, null]}, "conductivity_over_relaxation_time_by_axis_1e18_per_ohm_m_s": {"best conducting": {"300 K": [0.1, 0.98, 8.9, null], "600 K": [0.096, 0.95, 8.7, null], "900 K": [0.091, 0.91, 8.4, null]}, "second": {"300 K": [0.088, 0.86, 7.6, null], "600 K": [0.083, 0.82, 7.4, null], "900 K": [0.079, 0.78, 7.1, null]}, "third": {"300 K": [0.077, 0.76, 6.8, null], "600 K": [0.074, 0.73, 6.6, null], "900 K": [0.07, 0.69, 6.4, null]}}, "fermi_level_above_the_conduction_band_bottom_eV": {"300 K": [-0.04, 0.04, 0.23, null], "600 K": [-0.13, 0.0, 0.22, null], "900 K": [-0.25, -0.06, 0.2, null]}, "conductivity_mass_in_electron_masses": {"300 K": [0.32, 0.32, 0.36, null], "600 K": [0.33, 0.34, 0.37, null], "900 K": [0.35, 0.35, 0.39, null]}, "seebeck_mass_in_electron_masses": {"300 K": [0.31, 0.31, 0.33, null], "600 K": [0.32, 0.32, 0.33, null], "900 K": [0.32, 0.32, 0.34, null]}, "highest_power_factor_over_relaxation_time_1e10_W_per_m_K2_s": {"300 K": 2.3, "600 K": 6.3, "900 K": 11}, "doping_at_that_power_factor_per_cm3": {"300 K": 1e+19, "600 K": 4e+19, "900 K": 8e+19}, "seebeck_coefficient_at_that_power_factor_microvolt_per_K": {"300 K": -134, "600 K": -135, "900 K": -136}, "gap_of_these_bands_eV": 3.19}, "structure": {"cell": {"a": 10.171, "b": 6.001, "c": 12.987, "beta": 99.45}, "sites": [["Ca", "4e", 0, 0.1219, 0.25], ["Ca", "8f", 0.0753, 0.2466, 0.0055], ["Ca", "8f", 0.1513, 0.4084, 0.7157], ["Ge", "8f", 0.2199, 0.3731, 0.4201], ["N", "8f", 0.0495, 0.4587, 0.3707], ["N", "8f", 0.1522, 0.0286, 0.6553], ["N", "8f", 0.2284, 0.0482, 0.4363]], "relaxed_in": "r²SCAN", "starting_structure": "a calculated one from the Materials Project"}, "ground_state": {"method": "r²SCAN", "program": "dft", "energy_above_hull_meV_per_atom": 14, "magnetic_order": "none"}, "notes_on_the_results": {"notes": ["The bands are r²SCAN's, corrected by a fit to HSE06's own levels at 36 k-points. Near the edges the fit misses a point that is left out of it by about 4 meV, on average.", "The bands have a gap of 3.19 eV, against a gap of 2.53 eV in r²SCAN with spin–orbit coupling.", "The sums count the calculated bands' states within 1.2 eV of the band edges, with BoltzTraP2's limit on the Fermi function's argument (fd._FD_XMAX) set to 60. For the second set, our script finds the mean squared velocity at each energy in bins of 0.005 meV, on up to eight randomly shifted k-meshes.", "BoltzTraP2 interpolated the bands from 878 k-points that symmetry leaves distinct, and misses further points near the edges by about 1 meV. The crystal's lattice planes lie up to 12.8 Å apart, so each k-point near a band edge was put on a line of 16 across the zone, at right angles to those planes. As a check, the sums were repeated with lines of half as many, and with a Fourier series that is smoother from one line to the next, each time with other random shifts. That changes the given tables of Seebeck coefficients and conductivities by 2% or less, with a coefficient's size taken as at least 86 μV/K and at most 500.", "A null Seebeck coefficient at one doping is where the Fermi level would lie over 0.5 eV beyond the gap, which wasn't calculated.", "The remaining notes are on the crystal's structure and ground state.", "The crystal lies 14 meV per atom above another structure of this formula, one built by analogy with a form of Ca₅Si₂N₆, in space group C2/m."]}, "run_times": {"this_property": ["r²SCAN+SOC single point with band energies, 7 runs (26 atoms, 24 k-points): from 25 s (bands at 13 k-points) to 79 s (bands at 61 k-points) on 16 vCPUs (Intel Xeon), summing to 6.1 min.", "Gaussian-process model of a hybrid's correction to the bands, 3 runs: 1 to 2 s each on 4 vCPUs (AMD EPYC), summing to 4 s.", "HSE06+SOC single point with band energies, 5 runs (26 atoms, 15 k-points, bands at 6 k-points, light settings): 2.3 to 4.8 min each on 32 vCPUs (Intel Xeon), summing to 16 min.", "r²SCAN+SOC single point with band energies, 10 runs (26 atoms, 24 k-points): from 64 s to 3.2 min (both of those: bands at 71 k-points) on 16 vCPUs (Intel Xeon), summing to 16 min.", "BoltzTraP2, band interpolation and Boltzmann transport, 3 runs (26 atoms, 19 bands): from 20 s (446 irreducible k-points) to 30 s (878 irreducible k-points) on 4 vCPUs (AMD EPYC), summing to 76 s.", "Together these used 15 vCPU-hours."]}}